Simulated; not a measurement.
{"material": "Pm-3m HoMg(110) on Fd-3m NdPt₂(110)", "family": "joints between two conductors", "design": {"substrate": "NdPt2", "film": "HoMg", "fit": 1}, "method": "One abrupt interface between two stoichiometric slabs in vacuum, at 0 K, with the film strained to the substrate. Indices are on the axes of each space group's standard setting. Each crystal was relaxed beforehand in r²SCAN+rVV10 in VASP. The learned potential PET-MAD ranked its faces and endings, and with D3 chose the arrangement, and but for magnetic metals and some other magnets set the film's thinning and inner displacements and each slab's far face, which DFT holds as they are. r²SCAN+rVV10 in our DFT code (PAW, 480 eV, dipole correction) relaxed up to 6 Å on each side of the interface, and the same atoms of each slab alone, for up to three pairs of endings. The values are those of the pair with the highest work of separation less the cost of its two cuts, which is the potential's less what the bare slabs gain in DFT.", "check_against_measurements": {"summary": "The works were compared with published values for 30 pairs. The 6 pairs of solid elements, whose values rest on estimated surface energies, were 0.27 J/m² off (root mean square), but the 24 of a metal on a carbide, nitride or boride, mostly measured as liquid drops and then raised by 28% (the median by which the solid metals' calculated surface energies exceed their liquids' measured surface tensions), were 1.3 J/m² too high on average, and their differences hardly beat predicting none (1.15 against 1.26 J/m²). The work functions of 41 faces, nearly all of elements, were 0.31 eV off, and 0.11 eV too low on average. Works between other compounds, and the distance, are unchecked. About a fifth of the library was added after this comparison: most of its magnets, ordered alloys and semimetals, every crystal of over 24 atoms, and those with Pr, Nd or a noble gas.", "properties": {"work of separation": {"bar": "missed, with an error in a change of 1.18 J/m², against a bar of 0.45 and 1.44 for predicting no change", "least_change_taken_as_resolved": "1.45 J/m²"}, "contact potential": {"bar": "missed, with an error in a change of 0.41 eV, against a bar of 0.30 and 0.82 for predicting no change", "least_change_taken_as_resolved": "0.45 eV"}}}, "known_limit": "Where our DFT code holds a lanthanide's 4f shell in the core, it uses pslibrary's PAW files with an added f projector. That projector was set by agreement with VASP, so a repeat in VASP isn't wholly independent.", "warnings": ["The 4f electrons of Nd and Ho are held in the core, as for a trivalent atom, by pslibrary's PAW files with an added f projector that was set by agreement with VASP.", "Nothing tests how far the two crystals would react in time, or whether this interface could be grown. Other faces, endings or oxygen contents can give very different values."], "caution": "Some of these results are doubtful; see the notes after them.", "substrate": {"formula": "NdPt2", "space_group": "Fd-3m", "lattice_lengths_A": [7.74, 7.74, 7.74], "face": "(110)", "cells_in_the_ending": 1, "outer_planes_before_relaxing": "Pt₂, Nd₂Pt₂ at 1.4 Å, Pt₂ at 2.7 Å", "on_the_relaxed_bare_face": "each element's outermost atom lies at a depth of 0.0 Å for Nd and 0.2 Å for Pt", "bare_work_function_eV": 3.64}, "film": {"formula": "HoMg", "space_group": "Pm-3m", "lattice_lengths_A": [3.764, 3.764, 3.764], "face": "(110)", "cells_in_the_ending": 1, "outer_planes_before_relaxing": "HoMg, HoMg at 2.7 Å", "on_the_relaxed_bare_face": "each element's outermost atom lies at a depth of 0.0 Å for Mg and 0.3 Å for Ho", "note": "The lattice lengths are the unstrained crystal's, and the bare levels the strained film's.", "bare_work_function_eV": 3.67}, "fit": "2 cells of HoMg(110) on 1 of NdPt₂(110), with [1-10] along [1-10], in 42.4 Å² and 50 atoms; the film is strained by +2.8% and +2.8% in the plane and −1.1% along its normal", "values": {"work_of_separation_J_per_m2": 3.28, "shortest_distance_across_A": 2.58, "contact_potential_eV": 0.03}, "standard_errors": {}, "definitions": {"work_of_separation_J_per_m2": "The energy to part the interface into two relaxed slabs, with the film still strained.", "shortest_distance_across_A": "The shortest distance between an atom of the substrate and one of the film.", "contact_potential_eV": "The film's work function less the substrate's, on the bare faces that join."}, "search": ["the learned potential PET-MAD, with D3's dispersion, relaxed 30 placings of 3 pairs of endings, and has a work of separation of 3.06 J/m² for this one", "NdPt₂ ends, before relaxing and in one cell of its face, in Pt₂, Nd₂Pt₂ at 1.4 Å, Pt₂ at 2.7 Å", "HoMg ends, before relaxing and in one cell of its face, in HoMg, HoMg at 2.7 Å", "the potential has no spin, and was given La in place of Nd and Y in place of Ho"], "other_endings": ["in the same DFT with NdPt₂ ending in Pt, Nd₂Pt₂ at 1.4 Å, Pt₂ at 2.7 Å (the cut goes through a plane of Pt₂, and leaves it partly filled, with Pt), which ranks 0.30 J/m² behind: contact potential −0.32 eV and work of separation 2.92 J/m², with a bare work function of 3.98 eV for NdPt₂ and Mg–Pt nearest across (its joined cell's furthest atom, of Ho, moved 0.67 Å)", "in the same DFT with NdPt₂ ending in Nd₂Pt₂, Pt₂ at 1.4 Å, Nd₂Pt₂ at 2.7 Å, which ranks 0.95 J/m² behind: contact potential +0.60 eV and work of separation 2.36 J/m², with a bare work function of 3.07 eV for NdPt₂ and Mg–Pt nearest across (its joined cell's furthest atom, of Ho, moved 0.56 Å)"], "bonding": "shortest distance across 2.58 Å (Mg–Pt, the film's atom first); contacts within 1.17 times their covalent radii and 0.7 Å of both atoms' shortest: Mg–Pt 4.7 per nm² at 2.58 Å, Ho–Pt 11.8 per nm² at 2.82–2.86 Å", "structure": {"cell_A": [[5.473, 0.0, 0.0], [0.0, 7.74, 0.0], [0.0, 0.0, 38.4]], "symbols": "Nd Nd Pt Pt Pt Pt Nd Nd Pt Pt Pt Pt Nd Nd Pt Pt Pt Pt Nd Nd Pt Pt Pt Pt Nd Nd Pt Pt Pt Pt Ho Mg Ho Mg Ho Mg Ho Mg Ho Mg Ho Mg Ho Mg Ho Mg Ho Mg Ho Mg", "substrate_atoms": 30, "positions_from_the_learned_potential_A": [[0.0, 6.03, 6.58], [2.73, 3.66, 6.59], [4.11, 0.97, 7.12], [1.37, 0.97, 7.12], [2.74, 6.48, 7.77], [0.0, 3.2, 7.78], [2.74, 2.0, 9.59], [0.01, 7.67, 9.59], [1.38, 4.83, 9.45], [4.11, 4.84, 9.45], [0.0, 2.92, 10.88], [2.74, 6.75, 10.88], [0.0, 5.8, 12.28], [2.74, 3.87, 12.28], [4.1, 0.97, 12.28], [1.37, 0.97, 12.28], [2.74, 6.77, 13.65], [0.0, 2.9, 13.65], [2.75, 1.97, 15.07], [5.47, 7.71, 15.07], [1.37, 4.84, 15.06], [4.1, 4.83, 15.05], [5.46, 2.91, 16.41], [2.75, 6.76, 16.41], [5.39, 5.92, 17.98], [2.81, 3.74, 18.0], [4.1, 0.96, 17.89], [1.36, 0.96, 17.75], [2.54, 6.59, 19.15], [0.18, 3.07, 19.15], [1.34, 0.95, 31.66], [4.08, 2.88, 31.82], [4.08, 0.95, 29.18], [1.35, 2.88, 29.11], [1.34, 0.95, 26.49], [4.07, 2.88, 26.49], [4.08, 0.94, 23.87], [1.34, 2.79, 23.74], [1.36, 0.95, 20.66], [4.16, 2.89, 21.27], [1.34, 4.82, 31.66], [4.08, 6.75, 31.82], [4.08, 4.82, 29.18], [1.35, 6.75, 29.11], [1.34, 4.82, 26.49], [4.07, 6.75, 26.49], [4.08, 4.82, 23.92], [1.36, 6.85, 23.74], [1.36, 4.83, 21.15], [4.03, 6.75, 21.26]], "relaxed_positions_A": [[0.0, 6.03, 6.58], [2.73, 3.66, 6.59], [4.11, 0.97, 7.12], [1.37, 0.97, 7.12], [2.74, 6.48, 7.77], [0.0, 3.2, 7.78], [2.74, 2.0, 9.59], [0.01, 7.67, 9.59], [1.38, 4.83, 9.45], [4.11, 4.84, 9.45], [0.0, 2.92, 10.88], [2.74, 6.75, 10.88], [0.0, 5.8, 12.28], [2.74, 3.87, 12.28], [4.1, 0.97, 12.28], [1.37, 0.97, 12.28], [2.74, 6.77, 13.65], [0.0, 2.9, 13.65], [2.74, 1.95, 15.03], [5.46, 7.73, 15.03], [1.37, 4.84, 15.02], [4.1, 4.84, 15.01], [5.46, 2.91, 16.35], [2.75, 6.76, 16.35], [5.41, 5.94, 17.86], [2.79, 3.73, 17.87], [4.1, 0.96, 17.82], [1.37, 0.96, 17.67], [2.54, 6.59, 19.05], [0.18, 3.08, 19.06], [1.35, 0.95, 31.5], [4.09, 2.89, 31.66], [4.08, 0.95, 29.02], [1.35, 2.89, 28.94], [1.35, 0.95, 26.32], [4.08, 2.89, 26.32], [4.09, 0.96, 23.74], [1.36, 2.81, 23.6], [1.36, 0.96, 20.5], [4.12, 2.86, 21.12], [1.35, 4.82, 31.5], [4.09, 6.76, 31.66], [4.08, 4.82, 29.02], [1.35, 6.76, 28.94], [1.35, 4.82, 26.32], [4.08, 6.76, 26.32], [4.09, 4.82, 23.78], [1.34, 6.84, 23.6], [1.36, 4.83, 20.97], [4.08, 6.8, 21.12]], "largest_force_eV_per_A": 0.023}, "notes_on_the_results": {"warnings": ["Alone, the slab of NdPt₂ has rearranged, moving an atom of Nd by 1.5 Å. Its bare levels are that slab's, and the work is measured against it."]}, "run_times": ["structure search with the learned potential PET-MAD and D3 (50 atoms): 140 s on 16 vCPUs (AMD EPYC).", "r²SCAN+rVV10 relaxation of a slab in our DFT code, 7 runs (20 to 50 atoms): 38 to 135 s each on 16 vCPUs (AMD EPYC, Intel Xeon).", "r²SCAN+rVV10 single point of a slab in our DFT code, 7 runs (20 to 50 atoms): 30 to 101 s each on 16 vCPUs (AMD EPYC, Intel Xeon)."]}